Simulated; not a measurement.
{"formula": "Co(C2H8N2)(C2O4)", "space_group": "P-1", "property": "Bader charges", "method": {"name": "r²SCAN+rVV10, with Bader's analysis of the density", "program": "our DFT code", "known_error": "In our tests on over 100 crystals, our DFT code's and VASP's mean charges of an element differed by 0.01 e in the median, and by about 0.3 e at most, in perchlorates, where our DFT code's match a calculation with all the electrons."}, "notes": ["Sites are numbered by element in the order of the structure's list, and are given only where an element's atoms differ by 0.05 e or more.", "A Bader charge is not an oxidation state: in a salt it's usually smaller, and in an alloy it also counts how the atoms share the space.", "Our own script averages the atoms' charges, and gives any maximum of the density on a bond between two like atoms of a non-metal or metalloid to those atoms.", "The remaining notes are on the crystal's structure and ground state.", "Without a U, the gap in r²SCAN+rVV10 of a compound with moments on an open d shell can be several times too narrow.", "r²SCAN+rVV10 can choose the wrong magnetic order, or give one to a crystal that really has none."], "structure": {"cell": {"a": 5.409, "b": 5.468, "c": 5.745, "alpha": 105.33, "beta": 94.31, "gamma": 101.52}, "sites": [["N", "2i", 0.3023, 0.1369, 0.2997], ["H", "2i", 0.2245, 0.8592, 0.4902], ["H", "2i", 0.2514, 0.2725, 0.4353], ["H", "2i", 0.4218, 0.7884, 0.2599], ["H", "2i", 0.4575, 0.2323, 0.2418], ["Co", "1a", 0, 0, 0], ["C", "2i", 0.0974, 0.493, 0.9083], ["C", "2i", 0.3817, 0.9427, 0.4061], ["O", "2i", 0.1632, 0.6895, 0.8332], ["O", "2i", 0.1752, 0.2869, 0.847]], "relaxed_in": "r²SCAN+rVV10", "starting_structure": "a measured one from the Crystallography Open Database"}, "values": {"mean_charges_e": {"N": -1.14, "H": 0.23, "Co": 1.37, "C": 1.03, "O": -1.25}, "charges_of_unlike_sites_e": {"H1": 0.05, "H2": 0.4, "H3": 0.03, "H4": 0.43, "C1": 1.72, "C2": 0.33}, "mean_basin_volumes_Å3": {"N": 13.0, "H": 4.8, "Co": 9.7, "C": 6.0, "O": 15.3}}, "ground_state": {"method": "r²SCAN+rVV10", "program": "our DFT code", "energy_above_hull_meV_per_atom": 104, "magnetic_order": "antiferromagnetic"}, "notes_on_the_results": {"notes": ["The remaining notes are on the crystal's structure and ground state.", "The crystal's relaxation began in space group C2/m with 19 atoms in the primitive cell, and didn't keep that symmetry."]}, "run_times": {"this_property": ["Our DFT code, r²SCAN+rVV10 single point with Bader charges (38 atoms, 140 k-points, spin-polarised): 2.9 min on 16 vCPUs (AMD EPYC)."]}}